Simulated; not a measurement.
{"formula": "Ca8Rh2Au3", "space_group": "Cmmm", "property": "Mössbauer parameters", "of": {"nucleus": "197Au"}, "method": {"name": "r²SCAN", "program": "dft", "known_error": "Those of linear gold(I) were 11 to 38% too small, and those of square-planar gold(III) up to 1.9 mm/s off, most of all where the measured one is near zero."}, "notes": ["Spin–orbit coupling is left out, which can move the gradients at and beside Au. In our tests it moved some heavy elements' by next to nothing, and Bi's in Bi₂Se₃ by over half.", "The line was fitted to shifts from −1.47 to +2.45 mm/s, so one outside that range may be further off."], "caution": "Some of these results are doubtful; see the notes after them.", "values": {"sites": {"Au1": {"isomer_shift_mm_per_s": null, "quadrupole_splitting_mm_per_s": -0.54, "Vzz_1e21_V_per_m2": -4.87, "asymmetry": 0.46, "Vzz_axis": "along b"}, "Au2": {"isomer_shift_mm_per_s": null, "quadrupole_splitting_mm_per_s": 0.36}}}, "structure": {"cell": {"a": 9.916, "b": 14.094, "c": 4.971}, "sites": [["Ca", "4i", 0, 0.1322, 0], ["Ca", "4i", 0, 0.3691, 0], ["Ca", "8q", 0.2474, 0.1312, 0.5], ["Rh", "4j", 0, 0.254, 0.5], ["Au", "2c", 0.5, 0, 0.5], ["Au", "4g", 0.2499, 0, 0]], "relaxed_in": "r²SCAN", "starting_structure": "a calculated one from the Alexandria database"}, "ground_state": {"method": "r²SCAN", "program": "dft", "energy_above_hull_meV_per_atom": 65, "magnetic_order": "none"}, "notes_on_the_results": {"notes": ["The parameters are for atoms at rest. Velocities are for the γ ray of 77.3 keV. The splitting has the sign of eQVzz, for the ground level's tabulated quadrupole moment Q of +547 mb (Stone, IAEA, INDC(NDS)-0833, 2021). A site's number counts its element's sites in the structure's order.", "At Au1 the isomer shift comes out as +5.89 mm/s.", "At Au1, a coarser mesh of k-points changes the quadrupole splitting by 0.05 mm/s.", "At Au2 the isomer shift comes out as +7.49 mm/s.", "At Au2, a coarser mesh of k-points changes the quadrupole splitting by 0.11 mm/s.", "So its gradient, in 10²¹ V/m², isn't given as a value: Vzz = +3.24 along c and η = 0.51.", "By Löwdin's projections in the DFT code, Au1's d orbitals hold 9.70 electrons, and dxy + dx²−y² − (dxz + dyz)/2 − dz² is 0.00, with z along the axis of Vzz; Au2's d orbitals hold 9.70 electrons, and dxy + dx²−y² − (dxz + dyz)/2 − dz² is 0.00, with z along the axis of Vzz. These counts move charge from anions to cations, so they compare only between sites with like neighbours, and to about 0.03 electron. A positive imbalance makes Vzz more positive, but uneven p orbitals, which aren't counted, often outweigh it.", "The isomer shift is against a source in Pt, from the density at the nucleus by a straight line that is fitted to the measured shifts of 12 sites. It misses those by nearly a fifth of their range, so the shift isn't given as a value."]}, "run_times": {"this_property": ["r²SCAN single point with electric field gradients (13 atoms, 600 k-points): 84 s on 4 vCPUs (Intel Xeon).", "r²SCAN single point with electric field gradients on a coarser k-mesh as a check (13 atoms, 250 k-points): 41 s on 4 vCPUs (Intel Xeon).", "r²SCAN single point (13 atoms, 250 k-points): 11 s on 16 vCPUs (AMD EPYC).", "Together these used 11 vCPU-minutes."]}}